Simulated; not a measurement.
{"formula": "ZrCu5", "space_group": "F-43m", "property": "relaxed structure and formation energy", "method": {"name": "r²SCAN", "program": "dft", "known_error": "On alloys and other crystals with few anions or none in our tests, it missed measured formation enthalpies by 0.05 eV per atom and volumes by 1.5% on average."}, "notes": ["A learned potential took the relaxation's first steps, and DFT finished it. No distortion of lower symmetry was looked for, except any that an order of spins or orbitals brings, so the crystal may be unstable against one.", "The hull is built from a list of measured and predicted phases of these elements, in the same method. Most of those were relaxed by a learned potential and then loosely by DFT, which in a few left the potential's cell as it was.", "In our tests the cohesive energies of 22 transition metals missed by 0.4 eV per atom on average, and a compound carries its elements' errors in proportion.", "The states at the Fermi level are averaged over about 0.1 eV.", "A label such as Cu1 counts that element's sites, in the structure's order.", "The formation energy is relative to ω-Zr (lower in r²SCAN than its usual form) and fcc Cu.", "Our list of phases has no other structure of this formula, so none was compared."], "values": {"formation_energy_eV_per_atom": -0.135, "energy_above_hull_meV_per_atom": 1, "cohesive_energy_eV_per_atom": 4.33, "band_gap_eV": 0.0, "states_at_fermi_level_per_eV_per_atom": 0.63, "unenhanced_sommerfeld_coefficient_mJ_per_K2_per_mol_of_atoms": 1.49, "density_g_per_cm3": 8.55, "volume_Å3_per_atom": 13.24, "magnetic_order": "none", "dimensions_of_bonding": 3, "is_polar": false, "nearest_neighbours_Å": {"Cu–Cu": 2.4, "Zr–Cu": 2.83}, "neighbours": {"Zr": "16 Cu (12 at 2.83 and 4 at 2.96 Å)", "Cu1": "12 Cu at 2.83 Å and 4 Zr at 2.96 Å", "Cu2": "9 Cu (3 at 2.40, 3 at 2.43 and 3 at 2.83 Å) and 3 Zr at 2.83 Å [icosahedron]"}, "lowest_mixture_of_other_formulas": [{"formula": "Zr14Cu51", "space_group": "P-6", "share_of_atoms": 0.774, "formation_energy_eV_per_atom": -0.176, "structure_is_from": "the Materials Project"}, {"formula": "Cu", "share_of_atoms": 0.226}], "energy_above_that_mixture_meV_per_atom": 1}, "structure": {"cell": {"a": 6.824}, "sites": [["Zr", "4a", 0, 0, 0], ["Cu", "4c", 0.25, 0.25, 0.25], ["Cu", "16e", 0.6241, 0.6241, 0.6241]], "relaxed_in": "r²SCAN", "before_relaxation": {"source": "a calculated one from the Materials Project", "space_group": "F-43m", "cell": {"a": 6.823}, "sites": [["Zr", "4a", 0, 0, 0], ["Cu", "4c", 0.25, 0.25, 0.25], ["Cu", "16e", 0.6241, 0.6241, 0.6241]]}}, "measured": ["Measured at an unlisted temperature: a = 6.870 Å (Forey et al., Comptes Rendus Hebdomadaires des Seances de l'Academie des Sciences, Serie C, Sciences Chimiques 291, 177, 1980; COD 1524372). The relaxed volume is 2.0% smaller. Only the cell is compared, since that entry's coordinates are uncertain."], "notes_on_the_results": {"notes": ["The relaxed crystal is itself among the listed phases, one from the Materials Project, and the Materials Project or the COD lists a sample in its space group.", "No lower state came from starting with parallel or opposed spins."]}, "run_times": {"relaxation_and_ground_state": ["r²SCAN single point, 7 runs (6 atoms): from 2 s (432 k-points, light settings) to 23 s (432 k-points, spin-polarised, light settings) on 4 vCPUs, summing to 75 s.", "r²SCAN single point, 2 runs (12 atoms, spin-polarised, light settings): 14 s (216 k-points) and 26 s (256 k-points) on 16 vCPUs.", "r²SCAN relaxation (6 atoms, 8×8×8 k-mesh, 4 steps): 11 s on 4 vCPUs (AMD EPYC).", "r²SCAN single point with band energies (6 atoms, 8×8×8 k-mesh, bands at 108 k-points): 9 s on 4 vCPUs (AMD EPYC).", "Together these used 17 vCPU-minutes."]}}